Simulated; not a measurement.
{"formula": "SrSO4", "space_group": "Pnma", "property": "point defect", "of": {"defect": "Y on Sr's site"}, "method": {"name": "r²SCAN supercell at one k-point, searched from several starting structures in PBEsol, corrected for its size, and set against HSE06's band edges", "program": "VASP 6.6.1, with our DFT code for the band edges and the permittivity, and pydefect 0.10.1 for the correction"}, "notes": ["Charges from +1 to −3 were calculated, in a supercell of 96 atoms whose images lie 10.8 Å apart. There, at one mean-value k-point, away from Γ, VASP relaxed 22 defect structures with PBEsol, and then, with r²SCAN, the best at each charge that the defect held. A relaxation stops, often at its first step in the second functional, once it is predicted to gain under 4 meV more in the first or 8 meV in the second, and that gain is counted. One that runs out of steps may have up to 50 meV left. The size correction (after Kumagai and Oba) uses a static permittivity of 8 to 38 by axis.", "This Y has its usual valence at a charge of +1, so at −1 and −3 the last electrons may be trapped on the host's atoms beside it. Only the nearest neighbours are listed, so longer bonds may be left out.", "The remaining notes are on the crystal's structure and ground state.", "The gap in r²SCAN is typically 20 to 30% too narrow, by our tests."], "caution": "Some of these results are doubtful; see the notes after them.", "values": {"stable_charges": null, "transition_levels": null, "formation_energy_with_fermi_level_at_valence_band_top_eV": null, "formation_energy_with_fermi_level_in_mid_gap_eV": null}, "structure": {"cell": {"a": 8.361, "b": 5.353, "c": 6.883}, "sites": [["Sr", "4c", 0.1838, 0.25, 0.1572], ["S", "4c", 0.0629, 0.25, 0.6842], ["O", "4c", 0.1952, 0.25, 0.542], ["O", "4c", 0.4057, 0.25, 0.9095], ["O", "8d", 0.0781, 0.0249, 0.8104]], "relaxed_in": "r²SCAN", "starting_structure": "a measured one from the Crystallography Open Database"}, "ground_state": {"method": "r²SCAN", "program": "our DFT code", "energy_above_hull_meV_per_atom": 0, "magnetic_order": "none"}, "notes_on_the_results": {"notes": ["The band edges are HSE06's, by our DFT code, 8.1 eV apart. Aligned by the mean electrostatic potential, HSE06's valence-band top lies 0.84 eV below r²SCAN's, and its conduction-band bottom 0.30 eV above r²SCAN's, whose gap is 6.96 eV with the supercell's settings. Unless it is said below, a deep level stays put while those edges move, so its depth changes by that edge's shift.", "The defect's levels aren't settled, since at a charge of −3 the whole cell rearranged. Started from the same rearrangement, the perfect supercell gains nothing that matters in PBEsol, so the rearrangement is the defect's own, and reaches too far for this cell.", "The study goes on without counting those runs of the defect, so none of the numbers below is settled. As the Fermi level rises through the gap, the defect's charge goes from +1 to −1, then −3. (+1/−1) lies 5.00 eV above the valence-band top and 3.09 eV below the conduction-band bottom. It takes more than one electron at once (negative U), and there the charge 0 lies 1.19 eV higher. (−1/−3) lies 6.37 eV above the valence-band top and 1.73 eV below the conduction-band bottom. It takes more than one electron at once (negative U), and there the charge −2 lies 0.76 eV higher. A missing state could only deepen the donor level.", "At a charge of +1, it has 9 O at 2.40 to 2.75 Å, where Sr had 10 O at 2.52 to 2.97 Å (of which 2 O are now 3.43 to 3.52 Å away), and lies 0.4 Å off the site. At a charge of −1, it has 7 O at 2.00 to 2.79 Å, where Sr had 10 O at 2.52 to 2.97 Å (of which 3 O are now 2.94 to 3.78 Å away), and lies 0.7 Å off the site, and 2 O atoms have moved 0.8 to 1.0 Å off their sites. At a charge of −3, it has 8 O at 1.93 to 2.75 Å, where Sr had 10 O at 2.52 to 2.97 Å (of which 2 O are now 3.24 to 3.36 Å away), and 3 O atoms have moved 0.8 to 1.0 Å off their sites.", "Formation energy, not settled: 1.01 eV with the Fermi level in mid-gap (−3.04 eV at the valence-band top and −4.58 eV at the conduction-band bottom), under the conditions of growth that favour the defect most, with chemical potentials, counted from the elements at 0 K, of −6.83 eV for Y and −5.93 eV for Sr, in equilibrium with elemental S, solid Y₂(SO₄)₃ from the Materials Project and solid Y₂O₂(SO₄) (structure by analogy). Where the energy is below zero, the defect would form until it had moved the Fermi level.", "At a charge of −3 at least one starting structure didn't settle, or rearranged the whole cell, and is left out.", "These further numbers aren't settled. Another state at a charge of −3 isn't counted, since the whole cell rearranged. If it is counted, then by r²SCAN's own states, at +1, 0, −1, −2 and −3, (−1/−3) lies 2.15 eV below the conduction-band bottom.", "Another form of this crystal is 2 meV per atom lower, so this one may be unstable to a distortion that this supercell can't hold."], "on_the_method": {"known_error": "Twenty donors' levels were 0.15 eV from measured ones on average, but the seven deeper than 0.1 eV were 0.4 off and the worst 1.4; formation energies were 0.5 eV off for Schottky and Frenkel pairs, nearly all in halides, and a like calculation of neutral oxygen vacancies was 0.8 eV off."}}, "run_times": {"this_property": ["Our DFT code, r²SCAN single point (24 atoms, 36 k-points): 10 s on 4 vCPUs (AMD EPYC).", "Our DFT code, HSE06 single point with band energies (24 atoms, 24 k-points, bands at 3 k-points): 70 s on 16 vCPUs (AMD EPYC).", "Our DFT code, r²SCAN single point with band energies (24 atoms, 90 k-points, bands at 4 k-points): 19 s on 4 vCPUs (AMD EPYC).", "Our DFT code, r²SCAN DFPT Γ-point phonons, permittivity and Born charges with their ground state (24 atoms, 36 k-points, further k-points of its own for the field's response): 47 s on 16 vCPUs (AMD EPYC).", "pydefect, finite-size charge corrections, 24 runs: 2 to 4 s each on 4 vCPUs (AMD EPYC), summing to 72 s.", "Its runs, timed or not, include those on the perfect crystal, and any on an element, but not those behind its hull of competing phases."]}}